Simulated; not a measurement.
{"formula": "CuZn2Ta2O8", "space_group": "C2/c", "property": "relaxed structure and formation energy", "method": {"name": "r²SCAN", "program": "dft", "known_error": "On oxides and halides in our tests, it missed measured formation enthalpies by 0.07 eV per atom and volumes by 1% on average. Its competing phases and elements may have used any of our builds. Put on one zero, their energies agreed within 0.13 meV per atom in nine of ten, but about one magnetic run in fifty ended in another state."}, "notes": ["A learned potential took the relaxation's first steps, and DFT finished it. No distortion of lower symmetry was looked for, except any that an order of spins or orbitals brings, so the crystal may be unstable against one.", "The values with spin–orbit coupling rest on a further run, with no atom moved and the spins started along c. All the others leave it out.", "The hull is built from a list of measured and predicted phases of these elements, in the same method. Most of those were relaxed by a learned potential and then loosely by DFT, which in a few left the potential's cell as it was.", "In our tests the cohesive energies of 22 transition metals missed by 0.4 eV per atom on average, and a compound carries its elements' errors in proportion.", "A label such as O1 counts that element's sites, in the structure's order.", "The formation energy is relative to fcc Cu, hcp Zn, bcc Ta and O₂ molecules.", "Our list of phases has no other structure of this formula, so none was compared.", "The relaxed crystal is itself among the listed phases, one from the Materials Project.", "r²SCAN can choose the wrong magnetic order, or give one to a crystal that really has none."], "caution": "Some of these results are doubtful; see the notes after them.", "structure": {"cell": {"a": 19.015, "b": 5.929, "c": 5.16, "beta": 91.93}, "sites": [["Cu", "4e", 0, 0.1441, 0.25], ["Zn", "8f", 0.2207, 0.1535, 0.2393], ["Ta", "8f", 0.1148, 0.3404, 0.73], ["O", "8f", 0.0572, 0.132, 0.5624], ["O", "8f", 0.0706, 0.3859, 0.0617], ["O", "8f", 0.1809, 0.3994, 0.4373], ["O", "8f", 0.1922, 0.1441, 0.8644]], "relaxed_in": "r²SCAN", "before_relaxation": {"source": "a calculated one from the Materials Project", "space_group": "C2/c", "cell": {"a": 19.382, "b": 6, "c": 5.231, "beta": 92.39}, "sites": [["Cu", "4e", 0, 0.144, 0.25], ["Zn", "8f", 0.2185, 0.1572, 0.2349], ["Ta", "8f", 0.1151, 0.3411, 0.7306], ["O", "8f", 0.0564, 0.1327, 0.5658], ["O", "8f", 0.0712, 0.3795, 0.0606], ["O", "8f", 0.1791, 0.3967, 0.4345], ["O", "8f", 0.1927, 0.1473, 0.8598]]}}, "values": {"formation_energy_eV_per_atom": -2.262, "energy_above_hull_meV_per_atom": 43, "cohesive_energy_eV_per_atom": 5.76, "band_gap_eV": 0.85, "gap_is_direct": true, "least_direct_gap_eV": 0.85, "density_g_per_cm3": 7.82, "volume_Å3_per_atom": 11.18, "magnetic_order": "ferromagnetic", "kind_of_order_is_decided_in_this_method": false, "net_moment_μB_per_formula_unit": 1.0, "formation_energy_with_spin_orbit_eV_per_atom": -2.26, "band_gap_with_spin_orbit_eV": 0.85, "dimensions_of_bonding": 3, "is_polar": false, "nearest_neighbours_Å": {"Ta–O": 1.85, "Cu–O": 1.91, "Zn–O": 1.95}, "neighbours": {"Cu": "6 O (2 at 1.91 and 4 at 2.21 Å, the nearest two 176° apart) [CuO₆ octahedron, uneven bonds, angles 83 to 99°]", "Zn": "6 O (4 at 1.95 to 2.13 and 2 at 2.48 to 2.59 Å) [ZnO₆ octahedron, uneven bonds, angles 68 to 116°]", "Ta": "6 O at 1.85 to 2.24 Å [TaO₆ octahedron, uneven bonds, angles 75 to 104°]", "O1": "1 Ta at 1.85 Å and 2 Cu at 1.91 and 2.21 Å", "O2": "2 Ta at 1.95 and 2.01 Å (108° apart) and 1 Cu at 2.21 Å", "O3": "3 Zn (1 at 1.95, 1 at 2.48 and 1 at 2.59 Å) and 2 Ta at 2.03 and 2.24 Å", "O4": "3 Zn (1 at 1.96, 1 at 1.99 and 1 at 2.13 Å) and 1 Ta at 1.98 Å"}, "shortest_distances_of_other_pairs_Å": {"Zn–Zn": 2.97, "Cu–Cu": 3.09, "Zn–Ta": 3.13, "Ta–Ta": 3.2, "Cu–Ta": 3.45}, "lowest_mixture_of_other_formulas": [{"formula": "Zn3Ta2O8", "space_group": "C2/c", "share_of_atoms": 0.5, "formation_energy_eV_per_atom": -2.438, "structure_is_from": "the Materials Project"}, {"formula": "ZnTa2O6", "space_group": "Pbcn", "share_of_atoms": 0.346, "formation_energy_eV_per_atom": -2.794, "structure_is_from": "the Materials Project"}, {"formula": "CuO", "space_group": "C2/c", "share_of_atoms": 0.154, "formation_energy_eV_per_atom": -0.771, "structure_is_from": "the Materials Project"}], "energy_above_that_mixture_meV_per_atom": 43}, "notes_on_the_results": {"notes": ["Through its 6 O, Cu shares edges with 2 Cu, and corners with 8 Ta. Through its 6 O, Zn shares a face with 1 Ta, edges with 6 Zn, and corners with 6 Ta. Through its 6 O, Ta shares a face with 1 Zn, edges with 2 Ta, and corners with 4 Cu and 6 Zn.", "The magnetic order is undecided, since the lowest states are too close to rank with confidence.", "The band gap is direct, at Γ. Both edges of the gap belong to the minority spin.", "Without a U, the gap in r²SCAN of a compound with moments on an open d shell can be several times too narrow."]}, "run_times": {"relaxation_and_ground_state": ["The learned potential PET-MAD, first guess at the structure, which DFT may not use (26 atoms): 15 s on 4 vCPUs (Intel Xeon).", "r²SCAN single point, 16 runs: from 8 s (26 atoms, 75 k-points, light settings) to 37 s (52 atoms, 64 k-points, spin-polarised) on 16 vCPUs (AMD EPYC), summing to 6.1 min.", "r²SCAN relaxation (26 atoms, 75 k-points, spin-polarised, 7 steps): 28 s on 16 vCPUs (AMD EPYC).", "r²SCAN single point with band energies, 3 runs (26 atoms, spin-polarised): from 17 s (48 k-points, bands at 17 k-points) to 44 s (128 k-points, bands at 140 k-points) on 16 vCPUs (AMD EPYC), summing to 82 s.", "r²SCAN+SOC single point with band energies (26 atoms, 48 k-points, bands at 17 k-points): 38 s on 16 vCPUs (AMD EPYC).", "Together these used 2.3 vCPU-hours."]}}